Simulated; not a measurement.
{"formula": "SrCeScO4", "space_group": "Cmc2_1", "property": "electric field gradients and quadrupole couplings", "method": {"name": "r²SCAN+U (U = 1 eV on Ce)", "program": "dft", "known_error": "In our tests on 74 crystals, none a known magnet or with a U, 83 quadrupole couplings lay typically 10% from the measured ones, but small ones can be far off, and in four salts with nearly degenerate d orbitals Fe's Mössbauer splittings were mostly 1.6 to 3 times too large."}, "notes": ["The gradients are for atoms at rest. Vzz is the tensor's principal value of largest size. A coupling is the size of eQVzz/h, for the isotope's tabulated quadrupole moment Q (Stone, IAEA, INDC(NDS)-0833, 2021). A site's number counts its element's sites in the structure's order.", "Spin–orbit coupling is left out, which can move the gradients at and beside Ce. In our tests it moved some heavy elements' by next to nothing, and Bi's in Bi₂Se₃ by over half.", "The gradients are those of the magnetic state, whose order, uneven filling of the orbitals or slight distortion can give a site a gradient or an asymmetry that the structure's symmetry forbids. Where it makes a site's atoms differ, the largest is given. An NQR line leaves out the hyperfine field of that order, which would split it.", "The remaining notes are on the crystal's structure and ground state.", "In our tests on UO₂, CeO₂ and CeF₃, the gap in r²SCAN+U was about 1 to 3 eV too narrow (against the measured gaps in Chen and Kaltsoyannis, J. Phys. Chem. C 126, 11426, 2022; Lukens et al., Chemical Science, 2023; and Itoh et al., Journal of Luminescence, 2009).", "r²SCAN+U can choose the wrong magnetic order, or give one to a crystal that really has none."], "caution": "Some of these results are doubtful; see the notes after them.", "values": {"sites": {"Sr": {"Vzz_1e21_V_per_m2": 6.54, "asymmetry": 0.82, "isotope": "87Sr", "quadrupole_coupling_size_MHz": 48.2, "highest_NQR_line_MHz": 7.59}, "Ce": {"Vzz_1e21_V_per_m2": null}, "Sc": {"Vzz_1e21_V_per_m2": 3.66, "asymmetry": 0.56, "Vzz_axis": "towards a neighbouring O", "isotope": "45Sc", "quadrupole_coupling_size_MHz": 19.5, "highest_NQR_line_MHz": 4.04}, "O1": {"Vzz_1e21_V_per_m2": 3.57, "asymmetry": 0.43, "isotope": "17O", "quadrupole_coupling_size_MHz": 2.21, "highest_NQR_line_MHz": 0.641}, "O2": {"Vzz_1e21_V_per_m2": -1.25, "asymmetry": 0.86, "isotope": "17O", "quadrupole_coupling_size_MHz": 0.775, "highest_NQR_line_MHz": 0.21}, "O3": {"Vzz_1e21_V_per_m2": -2.73, "asymmetry": 0.62, "isotope": "17O", "quadrupole_coupling_size_MHz": 1.69, "highest_NQR_line_MHz": 0.476}}}, "structure": {"cell": {"a": 5.672, "b": 12.335, "c": 5.847}, "sites": [["Sr", "4a", 0, 0.1049, 0], ["Ce", "4a", 0, 0.3922, 0.026], ["Sc", "4a", 0, 0.2462, 0.5164], ["O", "4a", 0, 0.0834, 0.5779], ["O", "4a", 0, 0.4294, 0.4279], ["O", "8b", 0.2447, 0.273, 0.7709]], "relaxed_in": "r²SCAN+U (U = 1 eV on Ce)", "starting_structure": "a calculated one from the Materials Project"}, "ground_state": {"method": "r²SCAN+U", "program": "dft", "energy_above_hull_meV_per_atom": 35, "magnetic_order": "ferromagnetic", "kind_of_order_is_decided_in_this_method": false}, "notes_on_the_results": {"notes": ["In 10²¹ V/m², Vzz comes out as −13.2 (asymmetry 0.30) at Ce. That isn't given as a value, since the f shell may be partly filled, and this calculation can't be relied on for which of its orbitals are filled.", "Where the asymmetry is near 1, Vzz's sign and axis say little.", "The remaining notes are on the crystal's structure and ground state.", "The magnetic order is undecided, since the lowest states are too close to rank with confidence.", "The electrons with a U may settle in several states, and this is the lowest that a search found in this cell."]}, "run_times": {"this_property": ["r²SCAN+U single point with electric field gradients (14 atoms, 200 k-points, spin-polarised): 61 s on 16 vCPUs (Intel Xeon)."]}}